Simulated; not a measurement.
{"series": "Trapped holes in amorphous In–Ga–Zn oxides with Ga:Zn = 1:3", "what_changes": "In's share of the cations, and the rate of cooling where the members' names differ in it", "about": "These values are gathered from the members' own records, and the series may have further members that aren't given here. A pair of members is compared in the methods that have both. The methods disagree on it if two put it in opposite orders, each by more than any stated margin, and it's otherwise too close to tell if one is within that margin. Signs are counted likewise. A percentage is null where the mean size is within the margin. Agreement between methods doesn't show that they're right.", "quantities": [{"quantity": "the mean over sites of the level (+2/0) from the conduction edge, in eV", "methods_and_checks": ["Plane-wave PAW DFT in our DFT code, in periodic amorphous cells of about 72 metal atoms that a learned potential quenched and r²SCAN relaxed. r²SCAN found the structures, and the hybrids are single points there. DD-PBE0 has 1/ε∞ of exact exchange, and HISS is a double range-separated hybrid. Each site is an O that was chosen for having the largest share of its cell's highest filled level in r²SCAN. \"HSE06, relaxed\" is no single point, but has each structure converged again in HSE06. At each charge DFT relaxed starting structures about the site. Where a first round of those gave a form of the wanted sort, with an even number of electrons, a learned potential proposed more. The lowest form of that sort was taken, which needn't be the lowest in the cell. Where hops were searched, it then settled, step by step, into any lower minimum that it reaches with its charge kept, either over less than 0.2 eV or, if that minimum is no hop away, by a way no higher than its lowest hop. The film wasn't annealed about it. No atom comes or goes, and charge 0 is the perfect film. At +2 two O are bonded, as a peroxide. The first starts lay within about 3.5 Å of the chosen O, and were followed wherever they relaxed to. At +1 one hole is trapped, within 4.2 Å of the chosen O, and may lie on other atoms. A single hole counts as trapped if two atoms have at least 0.45 of its spin in r²SCAN, by Hirshfeld's moments. r²SCAN tends to spread a hole, and to distort the film too little about it. It may find none where a hybrid would, and the hybrids' single points may bind one too weakly. That, or a missed form, would make the correlation energy U too low. So a hole was also relaxed in HSE06 directly, with the metals pushed back from one O near the defect, and the spin set there. It began from r²SCAN's lowest minimum, or from the form with no hole, and r²SCAN's starts may include its result. In \"HSE06, relaxed\", levels and comparisons between sites take the lower of the two forms, unless that hole went over 4.2 Å away. Where it's over 0.1 eV the lower, those comparisons leave out the other methods' values that involve this charge, as a film's means always do. They leave out those values in every method where HSE06's hole didn't stay at the defect, and r²SCAN's lies over 0.2 eV above one that spread or went elsewhere. A formation energy has the Fermi level at the same method's conduction edge and has Kumagai and Oba's correction for a charge's images. A level (q/q′) is the Fermi level at which those charges' lowest forms tie. Unless they say otherwise, levels are counted from the same method's conduction edge in the perfect cell, with its atoms at rest, so a positive one is in the band. The valence edge is that cell's highest filled level, and a level under it means that the holes would rather be in the band. Two charges' forms may lie at different places, and what is calculated from both then includes the energy of that move. A site that has no such form, as one that traps nothing, has no value. Two sites that lead to one form count once. The methods share their sites, so they can agree on a difference that is only the sites' scatter. At 30 sites of ten such defects in three compositions, r²SCAN's search was repeated with up to twice the starts and other random shakes. Of their 55 forms, 51 kept their energy within 0.05 eV. The other four differed by 0.3 to 0.5 eV (20 to 35% of r²SCAN's mean gap), two each way, so a search can miss a lower form. In cells four times as large, relaxed again in r²SCAN at the lower cutoff and with no new search, 55 formation energies moved by 0.13 eV, and 39 levels by 0.12 (root mean squares; both about 9% of that gap). Those of charged added O, of two holes and of two trapped electrons moved by up to 0.5. One lone hole spread further there. At the same structures, 16 r²SCAN levels differed in VASP by 0.04 eV, and 47 formation energies by 0.08 (root mean squares; 3 and 6% of that gap). From each method's conduction edge, 27 two-electron levels of added O, and of N, F or Cl in an O's place, lay on average 0.60 eV higher in r²SCAN than in the RPA with G₀W₀'s edge, and 0.42 higher in HSE06 (20 and 14% of G₀W₀'s gap). DD-PBE0's and HISS's differed from the RPA's by 2 and 4% of it (root mean squares). No energy or level of this defect in an amorphous film was compared with a measurement, so those and their trends with composition are unchecked. We found no sound measured energy of a peroxide of In, Ga or Zn. In crystals, the enthalpies of making Li₂O₂, SrO₂ and BaO₂ from their metals' oxides and O₂ were compared with measured ones, at 298 K and with r²SCAN's harmonic modes. HSE06's were too high by 0.29 eV for each added O (a root mean square; 49% of their size), which misses our bar of 0.2 eV, DD-PBE0's by 49%, HISS's by 41% and r²SCAN's by 27%. HSE06's changes between metals were off by 17% of the measured changes, within our bar of 50%. In crystalline β-Ga₂O₃ a spin resonance is put down to a hole that traps itself on one O, though that is disputed. r²SCAN's search found none there, which is a miss. HSE06's direct relaxation was added after that, and so doesn't count, but traps one, with its level 0.14 eV (3% of the gap) over the valence edge. HSE06's gap of amorphous InGaZnO₄ is 21% under measured ones, and DD-PBE0's and HISS's are 8 to 9% over."], "members": [{"member": "In:Ga:Zn = 2:1:3, cooled at 10 K/ps", "note": "Over 7 of 7 sites, with a standard error of about 0.07.", "r²SCAN": -1.24, "HSE06": -1.41, "DD-PBE0": -1.76, "HISS": -1.86, "HSE06, relaxed": -1.43}, {"member": "In:Ga:Zn = 5:1:3, cooled at 10 K/ps", "note": "Over 6 of 6 sites, with a standard error of about 0.05.", "r²SCAN": -1.12, "HSE06": -1.25, "DD-PBE0": -1.57, "HISS": -1.69, "HSE06, relaxed": -1.28}], "agreement": {"margin": 0.09, "all methods": {"on_each_member's_sign": {"agree": 2, "disagree": 0}, "on_each_pair's_order": {"agree": 1, "disagree": 0}}, "HSE06 against r²SCAN": {"on_each_member's_sign": {"agree": 2, "disagree": 0}, "on_each_pair's_order": {"agree": 1, "disagree": 0}, "mean_difference": -0.15, "mean_absolute_difference_as_percent_of_the_mean_size": 12.7, "mean_absolute_difference_in_changes_between_members_as_percent_of_their_mean_size": 33.3}, "DD-PBE0 against r²SCAN": {"on_each_member's_sign": {"agree": 2, "disagree": 0}, "on_each_pair's_order": {"agree": 1, "disagree": 0}, "mean_difference": -0.485, "mean_absolute_difference_as_percent_of_the_mean_size": 41.1, "mean_absolute_difference_in_changes_between_members_as_percent_of_their_mean_size": 58.3}, "HISS against r²SCAN": {"on_each_member's_sign": {"agree": 2, "disagree": 0}, "on_each_pair's_order": {"agree": 1, "disagree": 0}, "mean_difference": -0.595, "mean_absolute_difference_as_percent_of_the_mean_size": 50.4, "mean_absolute_difference_in_changes_between_members_as_percent_of_their_mean_size": 41.7}, "HSE06, relaxed against r²SCAN": {"on_each_member's_sign": {"agree": 2, "disagree": 0}, "on_each_pair's_order": {"agree": 1, "disagree": 0}, "mean_difference": -0.175, "mean_absolute_difference_as_percent_of_the_mean_size": 14.8, "mean_absolute_difference_in_changes_between_members_as_percent_of_their_mean_size": 25.0}}}, {"quantity": "the mean over sites of the level (+2/+1) from the conduction edge, in eV", "methods_and_checks": ["Plane-wave PAW DFT in our DFT code, in periodic amorphous cells of about 72 metal atoms that a learned potential quenched and r²SCAN relaxed. r²SCAN found the structures, and the hybrids are single points there. DD-PBE0 has 1/ε∞ of exact exchange, and HISS is a double range-separated hybrid. Each site is an O that was chosen for having the largest share of its cell's highest filled level in r²SCAN. \"HSE06, relaxed\" is no single point, but has each structure converged again in HSE06. At each charge DFT relaxed starting structures about the site. Where a first round of those gave a form of the wanted sort, with an even number of electrons, a learned potential proposed more. The lowest form of that sort was taken, which needn't be the lowest in the cell. Where hops were searched, it then settled, step by step, into any lower minimum that it reaches with its charge kept, either over less than 0.2 eV or, if that minimum is no hop away, by a way no higher than its lowest hop. The film wasn't annealed about it. No atom comes or goes, and charge 0 is the perfect film. At +2 two O are bonded, as a peroxide. The first starts lay within about 3.5 Å of the chosen O, and were followed wherever they relaxed to. At +1 one hole is trapped, within 4.2 Å of the chosen O, and may lie on other atoms. A single hole counts as trapped if two atoms have at least 0.45 of its spin in r²SCAN, by Hirshfeld's moments. r²SCAN tends to spread a hole, and to distort the film too little about it. It may find none where a hybrid would, and the hybrids' single points may bind one too weakly. That, or a missed form, would make the correlation energy U too low. So a hole was also relaxed in HSE06 directly, with the metals pushed back from one O near the defect, and the spin set there. It began from r²SCAN's lowest minimum, or from the form with no hole, and r²SCAN's starts may include its result. In \"HSE06, relaxed\", levels and comparisons between sites take the lower of the two forms, unless that hole went over 4.2 Å away. Where it's over 0.1 eV the lower, those comparisons leave out the other methods' values that involve this charge, as a film's means always do. They leave out those values in every method where HSE06's hole didn't stay at the defect, and r²SCAN's lies over 0.2 eV above one that spread or went elsewhere. A formation energy has the Fermi level at the same method's conduction edge and has Kumagai and Oba's correction for a charge's images. A level (q/q′) is the Fermi level at which those charges' lowest forms tie. Unless they say otherwise, levels are counted from the same method's conduction edge in the perfect cell, with its atoms at rest, so a positive one is in the band. The valence edge is that cell's highest filled level, and a level under it means that the holes would rather be in the band. Two charges' forms may lie at different places, and what is calculated from both then includes the energy of that move. A site that has no such form, as one that traps nothing, has no value. Two sites that lead to one form count once. The methods share their sites, so they can agree on a difference that is only the sites' scatter. At 30 sites of ten such defects in three compositions, r²SCAN's search was repeated with up to twice the starts and other random shakes. Of their 55 forms, 51 kept their energy within 0.05 eV. The other four differed by 0.3 to 0.5 eV (20 to 35% of r²SCAN's mean gap), two each way, so a search can miss a lower form. In cells four times as large, relaxed again in r²SCAN at the lower cutoff and with no new search, 55 formation energies moved by 0.13 eV, and 39 levels by 0.12 (root mean squares; both about 9% of that gap). Those of charged added O, of two holes and of two trapped electrons moved by up to 0.5. One lone hole spread further there. At the same structures, 16 r²SCAN levels differed in VASP by 0.04 eV, and 47 formation energies by 0.08 (root mean squares; 3 and 6% of that gap). From each method's conduction edge, 27 two-electron levels of added O, and of N, F or Cl in an O's place, lay on average 0.60 eV higher in r²SCAN than in the RPA with G₀W₀'s edge, and 0.42 higher in HSE06 (20 and 14% of G₀W₀'s gap). DD-PBE0's and HISS's differed from the RPA's by 2 and 4% of it (root mean squares). No energy or level of this defect in an amorphous film was compared with a measurement, so those and their trends with composition are unchecked. We found no sound measured energy of a peroxide of In, Ga or Zn. In crystals, the enthalpies of making Li₂O₂, SrO₂ and BaO₂ from their metals' oxides and O₂ were compared with measured ones, at 298 K and with r²SCAN's harmonic modes. HSE06's were too high by 0.29 eV for each added O (a root mean square; 49% of their size), which misses our bar of 0.2 eV, DD-PBE0's by 49%, HISS's by 41% and r²SCAN's by 27%. HSE06's changes between metals were off by 17% of the measured changes, within our bar of 50%. In crystalline β-Ga₂O₃ a spin resonance is put down to a hole that traps itself on one O, though that is disputed. r²SCAN's search found none there, which is a miss. HSE06's direct relaxation was added after that, and so doesn't count, but traps one, with its level 0.14 eV (3% of the gap) over the valence edge. HSE06's gap of amorphous InGaZnO₄ is 21% under measured ones, and DD-PBE0's and HISS's are 8 to 9% over."], "members": [{"member": "In:Ga:Zn = 2:1:3, cooled at 10 K/ps", "note": "Over 7 of 7 sites, with a standard error of about 0.11.", "HSE06, relaxed": -1.12}, {"member": "In:Ga:Zn = 5:1:3, cooled at 10 K/ps", "note": "Over 6 of 6 sites, with a standard error of about 0.07.", "HSE06, relaxed": -1.02}]}, {"quantity": "the mean over sites of the level (+1/0) from the conduction edge, in eV", "methods_and_checks": ["Plane-wave PAW DFT in our DFT code, in periodic amorphous cells of about 72 metal atoms that a learned potential quenched and r²SCAN relaxed. r²SCAN found the structures, and the hybrids are single points there. DD-PBE0 has 1/ε∞ of exact exchange, and HISS is a double range-separated hybrid. Each site is an O that was chosen for having the largest share of its cell's highest filled level in r²SCAN. \"HSE06, relaxed\" is no single point, but has each structure converged again in HSE06. At each charge DFT relaxed starting structures about the site. Where a first round of those gave a form of the wanted sort, with an even number of electrons, a learned potential proposed more. The lowest form of that sort was taken, which needn't be the lowest in the cell. Where hops were searched, it then settled, step by step, into any lower minimum that it reaches with its charge kept, either over less than 0.2 eV or, if that minimum is no hop away, by a way no higher than its lowest hop. The film wasn't annealed about it. No atom comes or goes, and charge 0 is the perfect film. At +2 two O are bonded, as a peroxide. The first starts lay within about 3.5 Å of the chosen O, and were followed wherever they relaxed to. At +1 one hole is trapped, within 4.2 Å of the chosen O, and may lie on other atoms. A single hole counts as trapped if two atoms have at least 0.45 of its spin in r²SCAN, by Hirshfeld's moments. r²SCAN tends to spread a hole, and to distort the film too little about it. It may find none where a hybrid would, and the hybrids' single points may bind one too weakly. That, or a missed form, would make the correlation energy U too low. So a hole was also relaxed in HSE06 directly, with the metals pushed back from one O near the defect, and the spin set there. It began from r²SCAN's lowest minimum, or from the form with no hole, and r²SCAN's starts may include its result. In \"HSE06, relaxed\", levels and comparisons between sites take the lower of the two forms, unless that hole went over 4.2 Å away. Where it's over 0.1 eV the lower, those comparisons leave out the other methods' values that involve this charge, as a film's means always do. They leave out those values in every method where HSE06's hole didn't stay at the defect, and r²SCAN's lies over 0.2 eV above one that spread or went elsewhere. A formation energy has the Fermi level at the same method's conduction edge and has Kumagai and Oba's correction for a charge's images. A level (q/q′) is the Fermi level at which those charges' lowest forms tie. Unless they say otherwise, levels are counted from the same method's conduction edge in the perfect cell, with its atoms at rest, so a positive one is in the band. The valence edge is that cell's highest filled level, and a level under it means that the holes would rather be in the band. Two charges' forms may lie at different places, and what is calculated from both then includes the energy of that move. A site that has no such form, as one that traps nothing, has no value. Two sites that lead to one form count once. The methods share their sites, so they can agree on a difference that is only the sites' scatter. At 30 sites of ten such defects in three compositions, r²SCAN's search was repeated with up to twice the starts and other random shakes. Of their 55 forms, 51 kept their energy within 0.05 eV. The other four differed by 0.3 to 0.5 eV (20 to 35% of r²SCAN's mean gap), two each way, so a search can miss a lower form. In cells four times as large, relaxed again in r²SCAN at the lower cutoff and with no new search, 55 formation energies moved by 0.13 eV, and 39 levels by 0.12 (root mean squares; both about 9% of that gap). Those of charged added O, of two holes and of two trapped electrons moved by up to 0.5. One lone hole spread further there. At the same structures, 16 r²SCAN levels differed in VASP by 0.04 eV, and 47 formation energies by 0.08 (root mean squares; 3 and 6% of that gap). From each method's conduction edge, 27 two-electron levels of added O, and of N, F or Cl in an O's place, lay on average 0.60 eV higher in r²SCAN than in the RPA with G₀W₀'s edge, and 0.42 higher in HSE06 (20 and 14% of G₀W₀'s gap). DD-PBE0's and HISS's differed from the RPA's by 2 and 4% of it (root mean squares). No energy or level of this defect in an amorphous film was compared with a measurement, so those and their trends with composition are unchecked. We found no sound measured energy of a peroxide of In, Ga or Zn. In crystals, the enthalpies of making Li₂O₂, SrO₂ and BaO₂ from their metals' oxides and O₂ were compared with measured ones, at 298 K and with r²SCAN's harmonic modes. HSE06's were too high by 0.29 eV for each added O (a root mean square; 49% of their size), which misses our bar of 0.2 eV, DD-PBE0's by 49%, HISS's by 41% and r²SCAN's by 27%. HSE06's changes between metals were off by 17% of the measured changes, within our bar of 50%. In crystalline β-Ga₂O₃ a spin resonance is put down to a hole that traps itself on one O, though that is disputed. r²SCAN's search found none there, which is a miss. HSE06's direct relaxation was added after that, and so doesn't count, but traps one, with its level 0.14 eV (3% of the gap) over the valence edge. HSE06's gap of amorphous InGaZnO₄ is 21% under measured ones, and DD-PBE0's and HISS's are 8 to 9% over."], "members": [{"member": "In:Ga:Zn = 2:1:3, cooled at 10 K/ps", "note": "Over 7 of 7 sites, with a standard error of about 0.06.", "HSE06, relaxed": -1.75}, {"member": "In:Ga:Zn = 5:1:3, cooled at 10 K/ps", "note": "Over 6 of 6 sites, with a standard error of about 0.11.", "HSE06, relaxed": -1.55}]}, {"quantity": "the mean over sites of the level (+2/0) over the valence edge, in eV", "methods_and_checks": ["Plane-wave PAW DFT in our DFT code, in periodic amorphous cells of about 72 metal atoms that a learned potential quenched and r²SCAN relaxed. r²SCAN found the structures, and the hybrids are single points there. DD-PBE0 has 1/ε∞ of exact exchange, and HISS is a double range-separated hybrid. Each site is an O that was chosen for having the largest share of its cell's highest filled level in r²SCAN. \"HSE06, relaxed\" is no single point, but has each structure converged again in HSE06. At each charge DFT relaxed starting structures about the site. Where a first round of those gave a form of the wanted sort, with an even number of electrons, a learned potential proposed more. The lowest form of that sort was taken, which needn't be the lowest in the cell. Where hops were searched, it then settled, step by step, into any lower minimum that it reaches with its charge kept, either over less than 0.2 eV or, if that minimum is no hop away, by a way no higher than its lowest hop. The film wasn't annealed about it. No atom comes or goes, and charge 0 is the perfect film. At +2 two O are bonded, as a peroxide. The first starts lay within about 3.5 Å of the chosen O, and were followed wherever they relaxed to. At +1 one hole is trapped, within 4.2 Å of the chosen O, and may lie on other atoms. A single hole counts as trapped if two atoms have at least 0.45 of its spin in r²SCAN, by Hirshfeld's moments. r²SCAN tends to spread a hole, and to distort the film too little about it. It may find none where a hybrid would, and the hybrids' single points may bind one too weakly. That, or a missed form, would make the correlation energy U too low. So a hole was also relaxed in HSE06 directly, with the metals pushed back from one O near the defect, and the spin set there. It began from r²SCAN's lowest minimum, or from the form with no hole, and r²SCAN's starts may include its result. In \"HSE06, relaxed\", levels and comparisons between sites take the lower of the two forms, unless that hole went over 4.2 Å away. Where it's over 0.1 eV the lower, those comparisons leave out the other methods' values that involve this charge, as a film's means always do. They leave out those values in every method where HSE06's hole didn't stay at the defect, and r²SCAN's lies over 0.2 eV above one that spread or went elsewhere. A formation energy has the Fermi level at the same method's conduction edge and has Kumagai and Oba's correction for a charge's images. A level (q/q′) is the Fermi level at which those charges' lowest forms tie. Unless they say otherwise, levels are counted from the same method's conduction edge in the perfect cell, with its atoms at rest, so a positive one is in the band. The valence edge is that cell's highest filled level, and a level under it means that the holes would rather be in the band. Two charges' forms may lie at different places, and what is calculated from both then includes the energy of that move. A site that has no such form, as one that traps nothing, has no value. Two sites that lead to one form count once. The methods share their sites, so they can agree on a difference that is only the sites' scatter. At 30 sites of ten such defects in three compositions, r²SCAN's search was repeated with up to twice the starts and other random shakes. Of their 55 forms, 51 kept their energy within 0.05 eV. The other four differed by 0.3 to 0.5 eV (20 to 35% of r²SCAN's mean gap), two each way, so a search can miss a lower form. In cells four times as large, relaxed again in r²SCAN at the lower cutoff and with no new search, 55 formation energies moved by 0.13 eV, and 39 levels by 0.12 (root mean squares; both about 9% of that gap). Those of charged added O, of two holes and of two trapped electrons moved by up to 0.5. One lone hole spread further there. At the same structures, 16 r²SCAN levels differed in VASP by 0.04 eV, and 47 formation energies by 0.08 (root mean squares; 3 and 6% of that gap). From each method's conduction edge, 27 two-electron levels of added O, and of N, F or Cl in an O's place, lay on average 0.60 eV higher in r²SCAN than in the RPA with G₀W₀'s edge, and 0.42 higher in HSE06 (20 and 14% of G₀W₀'s gap). DD-PBE0's and HISS's differed from the RPA's by 2 and 4% of it (root mean squares). No energy or level of this defect in an amorphous film was compared with a measurement, so those and their trends with composition are unchecked. We found no sound measured energy of a peroxide of In, Ga or Zn. In crystals, the enthalpies of making Li₂O₂, SrO₂ and BaO₂ from their metals' oxides and O₂ were compared with measured ones, at 298 K and with r²SCAN's harmonic modes. HSE06's were too high by 0.29 eV for each added O (a root mean square; 49% of their size), which misses our bar of 0.2 eV, DD-PBE0's by 49%, HISS's by 41% and r²SCAN's by 27%. HSE06's changes between metals were off by 17% of the measured changes, within our bar of 50%. In crystalline β-Ga₂O₃ a spin resonance is put down to a hole that traps itself on one O, though that is disputed. r²SCAN's search found none there, which is a miss. HSE06's direct relaxation was added after that, and so doesn't count, but traps one, with its level 0.14 eV (3% of the gap) over the valence edge. HSE06's gap of amorphous InGaZnO₄ is 21% under measured ones, and DD-PBE0's and HISS's are 8 to 9% over."], "members": [{"member": "In:Ga:Zn = 2:1:3, cooled at 10 K/ps", "note": "Over 7 of 7 sites, with a standard error of about 0.06.", "r²SCAN": -0.14, "HSE06": 0.8, "DD-PBE0": 1.25, "HISS": 1.26, "HSE06, relaxed": 0.83}, {"member": "In:Ga:Zn = 5:1:3, cooled at 10 K/ps", "note": "Over 6 of 6 sites, with a standard error of about 0.06.", "r²SCAN": -0.08, "HSE06": 0.86, "DD-PBE0": 1.27, "HISS": 1.32, "HSE06, relaxed": 0.88}], "agreement": {"margin": 0.08, "all methods": {"on_each_member's_sign": {"agree": 0, "disagree": 1, "too_close_to_tell": 1}, "on_each_pair's_order": {"agree": 0, "disagree": 0, "too_close_to_tell": 1}}, "HSE06 against r²SCAN": {"on_each_member's_sign": {"agree": 0, "disagree": 1, "too_close_to_tell": 1}, "on_each_pair's_order": {"agree": 0, "disagree": 0, "too_close_to_tell": 1}, "mean_difference": 0.94, "mean_absolute_difference_as_percent_of_the_mean_size": 854.5, "mean_absolute_difference_in_changes_between_members_as_percent_of_their_mean_size": null}, "DD-PBE0 against r²SCAN": {"on_each_member's_sign": {"agree": 0, "disagree": 1, "too_close_to_tell": 1}, "on_each_pair's_order": {"agree": 0, "disagree": 0, "too_close_to_tell": 1}, "mean_difference": 1.37, "mean_absolute_difference_as_percent_of_the_mean_size": 1245.5, "mean_absolute_difference_in_changes_between_members_as_percent_of_their_mean_size": null}, "HISS against r²SCAN": {"on_each_member's_sign": {"agree": 0, "disagree": 1, "too_close_to_tell": 1}, "on_each_pair's_order": {"agree": 0, "disagree": 0, "too_close_to_tell": 1}, "mean_difference": 1.4, "mean_absolute_difference_as_percent_of_the_mean_size": 1272.7, "mean_absolute_difference_in_changes_between_members_as_percent_of_their_mean_size": null}, "HSE06, relaxed against r²SCAN": {"on_each_member's_sign": {"agree": 0, "disagree": 1, "too_close_to_tell": 1}, "on_each_pair's_order": {"agree": 0, "disagree": 0, "too_close_to_tell": 1}, "mean_difference": 0.965, "mean_absolute_difference_as_percent_of_the_mean_size": 877.3, "mean_absolute_difference_in_changes_between_members_as_percent_of_their_mean_size": null}}}, {"quantity": "the mean over sites of the level (+2/+1) over the valence edge, in eV", "methods_and_checks": ["Plane-wave PAW DFT in our DFT code, in periodic amorphous cells of about 72 metal atoms that a learned potential quenched and r²SCAN relaxed. r²SCAN found the structures, and the hybrids are single points there. DD-PBE0 has 1/ε∞ of exact exchange, and HISS is a double range-separated hybrid. Each site is an O that was chosen for having the largest share of its cell's highest filled level in r²SCAN. \"HSE06, relaxed\" is no single point, but has each structure converged again in HSE06. At each charge DFT relaxed starting structures about the site. Where a first round of those gave a form of the wanted sort, with an even number of electrons, a learned potential proposed more. The lowest form of that sort was taken, which needn't be the lowest in the cell. Where hops were searched, it then settled, step by step, into any lower minimum that it reaches with its charge kept, either over less than 0.2 eV or, if that minimum is no hop away, by a way no higher than its lowest hop. The film wasn't annealed about it. No atom comes or goes, and charge 0 is the perfect film. At +2 two O are bonded, as a peroxide. The first starts lay within about 3.5 Å of the chosen O, and were followed wherever they relaxed to. At +1 one hole is trapped, within 4.2 Å of the chosen O, and may lie on other atoms. A single hole counts as trapped if two atoms have at least 0.45 of its spin in r²SCAN, by Hirshfeld's moments. r²SCAN tends to spread a hole, and to distort the film too little about it. It may find none where a hybrid would, and the hybrids' single points may bind one too weakly. That, or a missed form, would make the correlation energy U too low. So a hole was also relaxed in HSE06 directly, with the metals pushed back from one O near the defect, and the spin set there. It began from r²SCAN's lowest minimum, or from the form with no hole, and r²SCAN's starts may include its result. In \"HSE06, relaxed\", levels and comparisons between sites take the lower of the two forms, unless that hole went over 4.2 Å away. Where it's over 0.1 eV the lower, those comparisons leave out the other methods' values that involve this charge, as a film's means always do. They leave out those values in every method where HSE06's hole didn't stay at the defect, and r²SCAN's lies over 0.2 eV above one that spread or went elsewhere. A formation energy has the Fermi level at the same method's conduction edge and has Kumagai and Oba's correction for a charge's images. A level (q/q′) is the Fermi level at which those charges' lowest forms tie. Unless they say otherwise, levels are counted from the same method's conduction edge in the perfect cell, with its atoms at rest, so a positive one is in the band. The valence edge is that cell's highest filled level, and a level under it means that the holes would rather be in the band. Two charges' forms may lie at different places, and what is calculated from both then includes the energy of that move. A site that has no such form, as one that traps nothing, has no value. Two sites that lead to one form count once. The methods share their sites, so they can agree on a difference that is only the sites' scatter. At 30 sites of ten such defects in three compositions, r²SCAN's search was repeated with up to twice the starts and other random shakes. Of their 55 forms, 51 kept their energy within 0.05 eV. The other four differed by 0.3 to 0.5 eV (20 to 35% of r²SCAN's mean gap), two each way, so a search can miss a lower form. In cells four times as large, relaxed again in r²SCAN at the lower cutoff and with no new search, 55 formation energies moved by 0.13 eV, and 39 levels by 0.12 (root mean squares; both about 9% of that gap). Those of charged added O, of two holes and of two trapped electrons moved by up to 0.5. One lone hole spread further there. At the same structures, 16 r²SCAN levels differed in VASP by 0.04 eV, and 47 formation energies by 0.08 (root mean squares; 3 and 6% of that gap). From each method's conduction edge, 27 two-electron levels of added O, and of N, F or Cl in an O's place, lay on average 0.60 eV higher in r²SCAN than in the RPA with G₀W₀'s edge, and 0.42 higher in HSE06 (20 and 14% of G₀W₀'s gap). DD-PBE0's and HISS's differed from the RPA's by 2 and 4% of it (root mean squares). No energy or level of this defect in an amorphous film was compared with a measurement, so those and their trends with composition are unchecked. We found no sound measured energy of a peroxide of In, Ga or Zn. In crystals, the enthalpies of making Li₂O₂, SrO₂ and BaO₂ from their metals' oxides and O₂ were compared with measured ones, at 298 K and with r²SCAN's harmonic modes. HSE06's were too high by 0.29 eV for each added O (a root mean square; 49% of their size), which misses our bar of 0.2 eV, DD-PBE0's by 49%, HISS's by 41% and r²SCAN's by 27%. HSE06's changes between metals were off by 17% of the measured changes, within our bar of 50%. In crystalline β-Ga₂O₃ a spin resonance is put down to a hole that traps itself on one O, though that is disputed. r²SCAN's search found none there, which is a miss. HSE06's direct relaxation was added after that, and so doesn't count, but traps one, with its level 0.14 eV (3% of the gap) over the valence edge. HSE06's gap of amorphous InGaZnO₄ is 21% under measured ones, and DD-PBE0's and HISS's are 8 to 9% over."], "members": [{"member": "In:Ga:Zn = 2:1:3, cooled at 10 K/ps", "note": "Over 7 of 7 sites, with a standard error of about 0.09.", "HSE06, relaxed": 1.15}, {"member": "In:Ga:Zn = 5:1:3, cooled at 10 K/ps", "note": "Over 6 of 6 sites, with a standard error of about 0.10.", "HSE06, relaxed": 1.14}]}, {"quantity": "the mean over sites of the level (+1/0) over the valence edge, in eV", "methods_and_checks": ["Plane-wave PAW DFT in our DFT code, in periodic amorphous cells of about 72 metal atoms that a learned potential quenched and r²SCAN relaxed. r²SCAN found the structures, and the hybrids are single points there. DD-PBE0 has 1/ε∞ of exact exchange, and HISS is a double range-separated hybrid. Each site is an O that was chosen for having the largest share of its cell's highest filled level in r²SCAN. \"HSE06, relaxed\" is no single point, but has each structure converged again in HSE06. At each charge DFT relaxed starting structures about the site. Where a first round of those gave a form of the wanted sort, with an even number of electrons, a learned potential proposed more. The lowest form of that sort was taken, which needn't be the lowest in the cell. Where hops were searched, it then settled, step by step, into any lower minimum that it reaches with its charge kept, either over less than 0.2 eV or, if that minimum is no hop away, by a way no higher than its lowest hop. The film wasn't annealed about it. No atom comes or goes, and charge 0 is the perfect film. At +2 two O are bonded, as a peroxide. The first starts lay within about 3.5 Å of the chosen O, and were followed wherever they relaxed to. At +1 one hole is trapped, within 4.2 Å of the chosen O, and may lie on other atoms. A single hole counts as trapped if two atoms have at least 0.45 of its spin in r²SCAN, by Hirshfeld's moments. r²SCAN tends to spread a hole, and to distort the film too little about it. It may find none where a hybrid would, and the hybrids' single points may bind one too weakly. That, or a missed form, would make the correlation energy U too low. So a hole was also relaxed in HSE06 directly, with the metals pushed back from one O near the defect, and the spin set there. It began from r²SCAN's lowest minimum, or from the form with no hole, and r²SCAN's starts may include its result. In \"HSE06, relaxed\", levels and comparisons between sites take the lower of the two forms, unless that hole went over 4.2 Å away. Where it's over 0.1 eV the lower, those comparisons leave out the other methods' values that involve this charge, as a film's means always do. They leave out those values in every method where HSE06's hole didn't stay at the defect, and r²SCAN's lies over 0.2 eV above one that spread or went elsewhere. A formation energy has the Fermi level at the same method's conduction edge and has Kumagai and Oba's correction for a charge's images. A level (q/q′) is the Fermi level at which those charges' lowest forms tie. Unless they say otherwise, levels are counted from the same method's conduction edge in the perfect cell, with its atoms at rest, so a positive one is in the band. The valence edge is that cell's highest filled level, and a level under it means that the holes would rather be in the band. Two charges' forms may lie at different places, and what is calculated from both then includes the energy of that move. A site that has no such form, as one that traps nothing, has no value. Two sites that lead to one form count once. The methods share their sites, so they can agree on a difference that is only the sites' scatter. At 30 sites of ten such defects in three compositions, r²SCAN's search was repeated with up to twice the starts and other random shakes. Of their 55 forms, 51 kept their energy within 0.05 eV. The other four differed by 0.3 to 0.5 eV (20 to 35% of r²SCAN's mean gap), two each way, so a search can miss a lower form. In cells four times as large, relaxed again in r²SCAN at the lower cutoff and with no new search, 55 formation energies moved by 0.13 eV, and 39 levels by 0.12 (root mean squares; both about 9% of that gap). Those of charged added O, of two holes and of two trapped electrons moved by up to 0.5. One lone hole spread further there. At the same structures, 16 r²SCAN levels differed in VASP by 0.04 eV, and 47 formation energies by 0.08 (root mean squares; 3 and 6% of that gap). From each method's conduction edge, 27 two-electron levels of added O, and of N, F or Cl in an O's place, lay on average 0.60 eV higher in r²SCAN than in the RPA with G₀W₀'s edge, and 0.42 higher in HSE06 (20 and 14% of G₀W₀'s gap). DD-PBE0's and HISS's differed from the RPA's by 2 and 4% of it (root mean squares). No energy or level of this defect in an amorphous film was compared with a measurement, so those and their trends with composition are unchecked. We found no sound measured energy of a peroxide of In, Ga or Zn. In crystals, the enthalpies of making Li₂O₂, SrO₂ and BaO₂ from their metals' oxides and O₂ were compared with measured ones, at 298 K and with r²SCAN's harmonic modes. HSE06's were too high by 0.29 eV for each added O (a root mean square; 49% of their size), which misses our bar of 0.2 eV, DD-PBE0's by 49%, HISS's by 41% and r²SCAN's by 27%. HSE06's changes between metals were off by 17% of the measured changes, within our bar of 50%. In crystalline β-Ga₂O₃ a spin resonance is put down to a hole that traps itself on one O, though that is disputed. r²SCAN's search found none there, which is a miss. HSE06's direct relaxation was added after that, and so doesn't count, but traps one, with its level 0.14 eV (3% of the gap) over the valence edge. HSE06's gap of amorphous InGaZnO₄ is 21% under measured ones, and DD-PBE0's and HISS's are 8 to 9% over."], "members": [{"member": "In:Ga:Zn = 2:1:3, cooled at 10 K/ps", "note": "Over 7 of 7 sites, with a standard error of about 0.05.", "HSE06, relaxed": 0.52}, {"member": "In:Ga:Zn = 5:1:3, cooled at 10 K/ps", "note": "Over 6 of 6 sites, with a standard error of about 0.09.", "HSE06, relaxed": 0.61}]}, {"quantity": "the mean over sites of the correlation energy U, which is the second electron's level less the first's, in eV", "methods_and_checks": ["Plane-wave PAW DFT in our DFT code, in periodic amorphous cells of about 72 metal atoms that a learned potential quenched and r²SCAN relaxed. r²SCAN found the structures, and the hybrids are single points there. DD-PBE0 has 1/ε∞ of exact exchange, and HISS is a double range-separated hybrid. Each site is an O that was chosen for having the largest share of its cell's highest filled level in r²SCAN. \"HSE06, relaxed\" is no single point, but has each structure converged again in HSE06. At each charge DFT relaxed starting structures about the site. Where a first round of those gave a form of the wanted sort, with an even number of electrons, a learned potential proposed more. The lowest form of that sort was taken, which needn't be the lowest in the cell. Where hops were searched, it then settled, step by step, into any lower minimum that it reaches with its charge kept, either over less than 0.2 eV or, if that minimum is no hop away, by a way no higher than its lowest hop. The film wasn't annealed about it. No atom comes or goes, and charge 0 is the perfect film. At +2 two O are bonded, as a peroxide. The first starts lay within about 3.5 Å of the chosen O, and were followed wherever they relaxed to. At +1 one hole is trapped, within 4.2 Å of the chosen O, and may lie on other atoms. A single hole counts as trapped if two atoms have at least 0.45 of its spin in r²SCAN, by Hirshfeld's moments. r²SCAN tends to spread a hole, and to distort the film too little about it. It may find none where a hybrid would, and the hybrids' single points may bind one too weakly. That, or a missed form, would make the correlation energy U too low. So a hole was also relaxed in HSE06 directly, with the metals pushed back from one O near the defect, and the spin set there. It began from r²SCAN's lowest minimum, or from the form with no hole, and r²SCAN's starts may include its result. In \"HSE06, relaxed\", levels and comparisons between sites take the lower of the two forms, unless that hole went over 4.2 Å away. Where it's over 0.1 eV the lower, those comparisons leave out the other methods' values that involve this charge, as a film's means always do. They leave out those values in every method where HSE06's hole didn't stay at the defect, and r²SCAN's lies over 0.2 eV above one that spread or went elsewhere. A formation energy has the Fermi level at the same method's conduction edge and has Kumagai and Oba's correction for a charge's images. A level (q/q′) is the Fermi level at which those charges' lowest forms tie. Unless they say otherwise, levels are counted from the same method's conduction edge in the perfect cell, with its atoms at rest, so a positive one is in the band. The valence edge is that cell's highest filled level, and a level under it means that the holes would rather be in the band. Two charges' forms may lie at different places, and what is calculated from both then includes the energy of that move. A site that has no such form, as one that traps nothing, has no value. Two sites that lead to one form count once. The methods share their sites, so they can agree on a difference that is only the sites' scatter. At 30 sites of ten such defects in three compositions, r²SCAN's search was repeated with up to twice the starts and other random shakes. Of their 55 forms, 51 kept their energy within 0.05 eV. The other four differed by 0.3 to 0.5 eV (20 to 35% of r²SCAN's mean gap), two each way, so a search can miss a lower form. In cells four times as large, relaxed again in r²SCAN at the lower cutoff and with no new search, 55 formation energies moved by 0.13 eV, and 39 levels by 0.12 (root mean squares; both about 9% of that gap). Those of charged added O, of two holes and of two trapped electrons moved by up to 0.5. One lone hole spread further there. At the same structures, 16 r²SCAN levels differed in VASP by 0.04 eV, and 47 formation energies by 0.08 (root mean squares; 3 and 6% of that gap). From each method's conduction edge, 27 two-electron levels of added O, and of N, F or Cl in an O's place, lay on average 0.60 eV higher in r²SCAN than in the RPA with G₀W₀'s edge, and 0.42 higher in HSE06 (20 and 14% of G₀W₀'s gap). DD-PBE0's and HISS's differed from the RPA's by 2 and 4% of it (root mean squares). No energy or level of this defect in an amorphous film was compared with a measurement, so those and their trends with composition are unchecked. We found no sound measured energy of a peroxide of In, Ga or Zn. In crystals, the enthalpies of making Li₂O₂, SrO₂ and BaO₂ from their metals' oxides and O₂ were compared with measured ones, at 298 K and with r²SCAN's harmonic modes. HSE06's were too high by 0.29 eV for each added O (a root mean square; 49% of their size), which misses our bar of 0.2 eV, DD-PBE0's by 49%, HISS's by 41% and r²SCAN's by 27%. HSE06's changes between metals were off by 17% of the measured changes, within our bar of 50%. In crystalline β-Ga₂O₃ a spin resonance is put down to a hole that traps itself on one O, though that is disputed. r²SCAN's search found none there, which is a miss. HSE06's direct relaxation was added after that, and so doesn't count, but traps one, with its level 0.14 eV (3% of the gap) over the valence edge. HSE06's gap of amorphous InGaZnO₄ is 21% under measured ones, and DD-PBE0's and HISS's are 8 to 9% over."], "members": [{"member": "In:Ga:Zn = 2:1:3, cooled at 10 K/ps", "note": "Over 7 of 7 sites, with a standard error of about 0.10.", "HSE06, relaxed": -0.63}, {"member": "In:Ga:Zn = 5:1:3, cooled at 10 K/ps", "note": "Over 6 of 6 sites, with a standard error of about 0.15.", "HSE06, relaxed": -0.53}]}, {"quantity": "the mean over sites of the formation energy at charge +2, in eV", "methods_and_checks": ["Plane-wave PAW DFT in our DFT code, in periodic amorphous cells of about 72 metal atoms that a learned potential quenched and r²SCAN relaxed. r²SCAN found the structures, and the hybrids are single points there. DD-PBE0 has 1/ε∞ of exact exchange, and HISS is a double range-separated hybrid. Each site is an O that was chosen for having the largest share of its cell's highest filled level in r²SCAN. \"HSE06, relaxed\" is no single point, but has each structure converged again in HSE06. At each charge DFT relaxed starting structures about the site. Where a first round of those gave a form of the wanted sort, with an even number of electrons, a learned potential proposed more. The lowest form of that sort was taken, which needn't be the lowest in the cell. Where hops were searched, it then settled, step by step, into any lower minimum that it reaches with its charge kept, either over less than 0.2 eV or, if that minimum is no hop away, by a way no higher than its lowest hop. The film wasn't annealed about it. No atom comes or goes, and charge 0 is the perfect film. At +2 two O are bonded, as a peroxide. The first starts lay within about 3.5 Å of the chosen O, and were followed wherever they relaxed to. At +1 one hole is trapped, within 4.2 Å of the chosen O, and may lie on other atoms. A single hole counts as trapped if two atoms have at least 0.45 of its spin in r²SCAN, by Hirshfeld's moments. r²SCAN tends to spread a hole, and to distort the film too little about it. It may find none where a hybrid would, and the hybrids' single points may bind one too weakly. That, or a missed form, would make the correlation energy U too low. So a hole was also relaxed in HSE06 directly, with the metals pushed back from one O near the defect, and the spin set there. It began from r²SCAN's lowest minimum, or from the form with no hole, and r²SCAN's starts may include its result. In \"HSE06, relaxed\", levels and comparisons between sites take the lower of the two forms, unless that hole went over 4.2 Å away. Where it's over 0.1 eV the lower, those comparisons leave out the other methods' values that involve this charge, as a film's means always do. They leave out those values in every method where HSE06's hole didn't stay at the defect, and r²SCAN's lies over 0.2 eV above one that spread or went elsewhere. A formation energy has the Fermi level at the same method's conduction edge and has Kumagai and Oba's correction for a charge's images. A level (q/q′) is the Fermi level at which those charges' lowest forms tie. Unless they say otherwise, levels are counted from the same method's conduction edge in the perfect cell, with its atoms at rest, so a positive one is in the band. The valence edge is that cell's highest filled level, and a level under it means that the holes would rather be in the band. Two charges' forms may lie at different places, and what is calculated from both then includes the energy of that move. A site that has no such form, as one that traps nothing, has no value. Two sites that lead to one form count once. The methods share their sites, so they can agree on a difference that is only the sites' scatter. At 30 sites of ten such defects in three compositions, r²SCAN's search was repeated with up to twice the starts and other random shakes. Of their 55 forms, 51 kept their energy within 0.05 eV. The other four differed by 0.3 to 0.5 eV (20 to 35% of r²SCAN's mean gap), two each way, so a search can miss a lower form. In cells four times as large, relaxed again in r²SCAN at the lower cutoff and with no new search, 55 formation energies moved by 0.13 eV, and 39 levels by 0.12 (root mean squares; both about 9% of that gap). Those of charged added O, of two holes and of two trapped electrons moved by up to 0.5. One lone hole spread further there. At the same structures, 16 r²SCAN levels differed in VASP by 0.04 eV, and 47 formation energies by 0.08 (root mean squares; 3 and 6% of that gap). From each method's conduction edge, 27 two-electron levels of added O, and of N, F or Cl in an O's place, lay on average 0.60 eV higher in r²SCAN than in the RPA with G₀W₀'s edge, and 0.42 higher in HSE06 (20 and 14% of G₀W₀'s gap). DD-PBE0's and HISS's differed from the RPA's by 2 and 4% of it (root mean squares). No energy or level of this defect in an amorphous film was compared with a measurement, so those and their trends with composition are unchecked. We found no sound measured energy of a peroxide of In, Ga or Zn. In crystals, the enthalpies of making Li₂O₂, SrO₂ and BaO₂ from their metals' oxides and O₂ were compared with measured ones, at 298 K and with r²SCAN's harmonic modes. HSE06's were too high by 0.29 eV for each added O (a root mean square; 49% of their size), which misses our bar of 0.2 eV, DD-PBE0's by 49%, HISS's by 41% and r²SCAN's by 27%. HSE06's changes between metals were off by 17% of the measured changes, within our bar of 50%. In crystalline β-Ga₂O₃ a spin resonance is put down to a hole that traps itself on one O, though that is disputed. r²SCAN's search found none there, which is a miss. HSE06's direct relaxation was added after that, and so doesn't count, but traps one, with its level 0.14 eV (3% of the gap) over the valence edge. HSE06's gap of amorphous InGaZnO₄ is 21% under measured ones, and DD-PBE0's and HISS's are 8 to 9% over."], "members": [{"member": "In:Ga:Zn = 2:1:3, cooled at 10 K/ps", "note": "Over 7 of 7 sites, with a standard error of about 0.13.", "r²SCAN": 2.48, "HSE06": 2.82, "DD-PBE0": 3.51, "HISS": 3.73, "HSE06, relaxed": 2.86}, {"member": "In:Ga:Zn = 5:1:3, cooled at 10 K/ps", "note": "Over 6 of 6 sites, with a standard error of about 0.11.", "r²SCAN": 2.24, "HSE06": 2.49, "DD-PBE0": 3.14, "HISS": 3.39, "HSE06, relaxed": 2.57}], "agreement": {"margin": 0.19, "all methods": {"on_each_member's_sign": {"agree": 2, "disagree": 0}, "on_each_pair's_order": {"agree": 1, "disagree": 0}}, "HSE06 against r²SCAN": {"on_each_member's_sign": {"agree": 2, "disagree": 0}, "on_each_pair's_order": {"agree": 1, "disagree": 0}, "mean_difference": 0.295, "mean_absolute_difference_as_percent_of_the_mean_size": 12.5, "mean_absolute_difference_in_changes_between_members_as_percent_of_their_mean_size": 37.5}, "DD-PBE0 against r²SCAN": {"on_each_member's_sign": {"agree": 2, "disagree": 0}, "on_each_pair's_order": {"agree": 1, "disagree": 0}, "mean_difference": 0.965, "mean_absolute_difference_as_percent_of_the_mean_size": 40.9, "mean_absolute_difference_in_changes_between_members_as_percent_of_their_mean_size": 54.2}, "HISS against r²SCAN": {"on_each_member's_sign": {"agree": 2, "disagree": 0}, "on_each_pair's_order": {"agree": 1, "disagree": 0}, "mean_difference": 1.2, "mean_absolute_difference_as_percent_of_the_mean_size": 50.8, "mean_absolute_difference_in_changes_between_members_as_percent_of_their_mean_size": 41.7}, "HSE06, relaxed against r²SCAN": {"on_each_member's_sign": {"agree": 2, "disagree": 0}, "on_each_pair's_order": {"agree": 1, "disagree": 0}, "mean_difference": 0.355, "mean_absolute_difference_as_percent_of_the_mean_size": 15.0, "mean_absolute_difference_in_changes_between_members_as_percent_of_their_mean_size": 20.8}}}, {"quantity": "the mean over sites of the formation energy at charge +1, in eV", "methods_and_checks": ["Plane-wave PAW DFT in our DFT code, in periodic amorphous cells of about 72 metal atoms that a learned potential quenched and r²SCAN relaxed. r²SCAN found the structures, and the hybrids are single points there. DD-PBE0 has 1/ε∞ of exact exchange, and HISS is a double range-separated hybrid. Each site is an O that was chosen for having the largest share of its cell's highest filled level in r²SCAN. \"HSE06, relaxed\" is no single point, but has each structure converged again in HSE06. At each charge DFT relaxed starting structures about the site. Where a first round of those gave a form of the wanted sort, with an even number of electrons, a learned potential proposed more. The lowest form of that sort was taken, which needn't be the lowest in the cell. Where hops were searched, it then settled, step by step, into any lower minimum that it reaches with its charge kept, either over less than 0.2 eV or, if that minimum is no hop away, by a way no higher than its lowest hop. The film wasn't annealed about it. No atom comes or goes, and charge 0 is the perfect film. At +2 two O are bonded, as a peroxide. The first starts lay within about 3.5 Å of the chosen O, and were followed wherever they relaxed to. At +1 one hole is trapped, within 4.2 Å of the chosen O, and may lie on other atoms. A single hole counts as trapped if two atoms have at least 0.45 of its spin in r²SCAN, by Hirshfeld's moments. r²SCAN tends to spread a hole, and to distort the film too little about it. It may find none where a hybrid would, and the hybrids' single points may bind one too weakly. That, or a missed form, would make the correlation energy U too low. So a hole was also relaxed in HSE06 directly, with the metals pushed back from one O near the defect, and the spin set there. It began from r²SCAN's lowest minimum, or from the form with no hole, and r²SCAN's starts may include its result. In \"HSE06, relaxed\", levels and comparisons between sites take the lower of the two forms, unless that hole went over 4.2 Å away. Where it's over 0.1 eV the lower, those comparisons leave out the other methods' values that involve this charge, as a film's means always do. They leave out those values in every method where HSE06's hole didn't stay at the defect, and r²SCAN's lies over 0.2 eV above one that spread or went elsewhere. A formation energy has the Fermi level at the same method's conduction edge and has Kumagai and Oba's correction for a charge's images. A level (q/q′) is the Fermi level at which those charges' lowest forms tie. Unless they say otherwise, levels are counted from the same method's conduction edge in the perfect cell, with its atoms at rest, so a positive one is in the band. The valence edge is that cell's highest filled level, and a level under it means that the holes would rather be in the band. Two charges' forms may lie at different places, and what is calculated from both then includes the energy of that move. A site that has no such form, as one that traps nothing, has no value. Two sites that lead to one form count once. The methods share their sites, so they can agree on a difference that is only the sites' scatter. At 30 sites of ten such defects in three compositions, r²SCAN's search was repeated with up to twice the starts and other random shakes. Of their 55 forms, 51 kept their energy within 0.05 eV. The other four differed by 0.3 to 0.5 eV (20 to 35% of r²SCAN's mean gap), two each way, so a search can miss a lower form. In cells four times as large, relaxed again in r²SCAN at the lower cutoff and with no new search, 55 formation energies moved by 0.13 eV, and 39 levels by 0.12 (root mean squares; both about 9% of that gap). Those of charged added O, of two holes and of two trapped electrons moved by up to 0.5. One lone hole spread further there. At the same structures, 16 r²SCAN levels differed in VASP by 0.04 eV, and 47 formation energies by 0.08 (root mean squares; 3 and 6% of that gap). From each method's conduction edge, 27 two-electron levels of added O, and of N, F or Cl in an O's place, lay on average 0.60 eV higher in r²SCAN than in the RPA with G₀W₀'s edge, and 0.42 higher in HSE06 (20 and 14% of G₀W₀'s gap). DD-PBE0's and HISS's differed from the RPA's by 2 and 4% of it (root mean squares). No energy or level of this defect in an amorphous film was compared with a measurement, so those and their trends with composition are unchecked. We found no sound measured energy of a peroxide of In, Ga or Zn. In crystals, the enthalpies of making Li₂O₂, SrO₂ and BaO₂ from their metals' oxides and O₂ were compared with measured ones, at 298 K and with r²SCAN's harmonic modes. HSE06's were too high by 0.29 eV for each added O (a root mean square; 49% of their size), which misses our bar of 0.2 eV, DD-PBE0's by 49%, HISS's by 41% and r²SCAN's by 27%. HSE06's changes between metals were off by 17% of the measured changes, within our bar of 50%. In crystalline β-Ga₂O₃ a spin resonance is put down to a hole that traps itself on one O, though that is disputed. r²SCAN's search found none there, which is a miss. HSE06's direct relaxation was added after that, and so doesn't count, but traps one, with its level 0.14 eV (3% of the gap) over the valence edge. HSE06's gap of amorphous InGaZnO₄ is 21% under measured ones, and DD-PBE0's and HISS's are 8 to 9% over."], "members": [{"member": "In:Ga:Zn = 2:1:3, cooled at 10 K/ps", "note": "Over 7 of 7 sites, with a standard error of about 0.06.", "HSE06, relaxed": 1.75}, {"member": "In:Ga:Zn = 5:1:3, cooled at 10 K/ps", "note": "Over 6 of 6 sites, with a standard error of about 0.11.", "HSE06, relaxed": 1.55}]}]}